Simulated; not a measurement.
{"formula": "Sm2MgIrO6", "space_group": "P2_1/c", "property": "band gap and magnetic moments under pressure", "method": {"name": "r²SCAN, from cells of slightly less and more volume with the shape and atoms relaxed, at 0 K", "program": "our DFT code", "known_error": "In our tests of r²SCAN on nine mostly stiff crystals without moments, the gap's dE/d ln V was on average 1.0 eV from the measured one and its dE/dP 7 meV per GPa, though a soft crystal's error per GPa can be many times that, and those tests say nothing of a magnet's slopes; none of those tests used our PAW files with 4f in the core."}, "notes": ["With 4f held in the core, the band edges are those of the other electrons, and the real crystal may have a 4f level between them.", "The slopes leave out spin–orbit coupling, which can change them.", "The remaining notes are on the crystal's structure and ground state.", "Sm is calculated as trivalent, with its 4f electrons held in the core, so their moment and levels are left out. Its PAW file is pslibrary's, regenerated with an added f projector that was set by agreement with VASP.", "Sm's empty 4f level may really lie below the conduction band, and narrow the gap.", "The ground state's values with spin–orbit coupling are our DFT code's without it, plus the changes that VASP finds in r²SCAN, since our DFT code can't add it with our PAW files that hold 4f electrons in the core.", "The magnetic orders were compared without spin–orbit coupling, which is strong on Ir, and can change which is lowest.", "r²SCAN can choose the wrong magnetic order, or give one to a crystal that really has none."], "caution": "Some of these results are doubtful; see the notes after them.", "values": {"gap_slope_with_pressure_meV_per_GPa": -4.0, "gap_slope_with_log_volume_eV": 0.71, "least_direct_gap_slope_with_log_volume_eV": 0.65, "log_moment_slope_with_log_volume": 0.34, "hydrostatic_bulk_modulus_GPa": 179}, "structure": {"cell": {"a": 5.386, "b": 5.723, "c": 9.399, "beta": 125.06}, "sites": [["Sm", "4e", 0.27, 0.0689, 0.748], ["Mg", "2a", 0, 0, 0], ["Ir", "2d", 0.5, 0, 0.5], ["O", "4e", 0.1487, 0.0311, 0.2528], ["O", "4e", 0.2473, 0.7011, 0.0547], ["O", "4e", 0.3659, 0.2044, 0.053]], "relaxed_in": "r²SCAN", "starting_structure": "a calculated one from the Materials Project"}, "ground_state": {"method": "r²SCAN", "program": "our DFT code", "energy_above_hull_meV_per_atom": 0, "band_gap_eV": 0.29, "band_gap_with_spin_orbit_eV": 0.38, "magnetic_order_without_4f_moments": "antiferromagnetic"}, "notes_on_the_results": {"notes": ["With 1% less and more volume (steps of 0.01 in ln V), and the shape and atoms relaxed, in the same magnetic order, the pressure changes by +1.83 and −1.75 GPa, which is a bulk modulus of 179 GPa. Each 1% of volume changes a by 0.39%, b by 0.26% and c by 0.37%, and the angles too.", "The r²SCAN gap changes by −7 meV when squeezed and by +7 meV when stretched, so dE/d ln V is 0.71 eV and dE/dP is −4.0 meV per GPa.", "The least direct gap changes by −6 meV when squeezed and by +7 meV when stretched, so its dE/d ln V is 0.65 eV and its dE/dP is −3.6 meV per GPa.", "The integral of the spin density's size, which is 0.10 μB per atom, changes by −0.35% when squeezed and by +0.34% when stretched, so d ln m/d ln V is 0.34.", "A slope of under 1 eV in the volume is within the method's error, so even its sign is unsure.", "The remaining notes are on the crystal's structure and ground state.", "The ground state's band edges weren't searched for again with spin–orbit coupling, so its gap with that may be too wide.", "Without a U, the gap in r²SCAN of a compound with moments on an open d shell can be several times too narrow.", "Spin–orbit coupling takes the ground state's largest spin moment from 0.45 to 0.28 μB, as VASP has it in r²SCAN."]}, "run_times": {"this_property": ["Our DFT code, r²SCAN relaxation in a fixed cell, 9 runs (40 atoms, 96 k-points, spin-polarised): from 47 s (2 steps) to 98 s (5 steps) on 16 vCPUs (AMD EPYC), summing to 10 min.", "Our DFT code, r²SCAN single point with band energies, 3 runs (40 atoms, 96 k-points, bands at 116 k-points, spin-polarised): 59 to 90 s each on 16 vCPUs (AMD EPYC), summing to 3.9 min.", "Together these used 3.8 vCPU-hours."]}}